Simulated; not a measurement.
{"reaction": "Ba(OMe)2 → BaH(OMe) + HCHO", "what": "β-Hydride elimination from OMe in dimethoxobarium, in the gas", "ligands": {"OMe": "methoxo"}, "about": "Each species is calculated as one uncharged molecule in vacuum, in its lowest form found, whatever its form in a real solid, liquid or vapour. Molecules are chosen to fill series, and some have never been made.", "series": ["β-Hydride elimination from OMe in M(OMe)2, in the gas", "β-Hydride elimination from X in BaX2, in the gas"], "method": {"program": "The DFT code, in Gaussian basis sets, with all electrons and scalar relativity (X2C).", "structures": "Shapes, conformers and spins were searched with the learned potential OrbMol-v2. The lowest few of each spin were then relaxed in PBE0-D3(BJ), which also gave the harmonic vibrations. That used x2c-TZVPPall on C and H, and the energies' basis on other atoms.", "energies": "Single points on those structures, each with a search for lower electronic states, in x2c-TZVPPall (quadruple zeta from K on) with added diffuse functions, and with no counterpoise correction. Open shells are unrestricted, and so is a singlet where that lowers it. Each species has the spin that is lowest in ωB97M-V, which is the main method. ωB97M(2) is a double hybrid.", "CCSD(T)": "On restricted Hartree–Fock orbitals, in x2c-TZVPPall, plus MP2's change on going to x2c-QZVPPall with added diffuse functions. Hf to Hg instead have cc-pwCVTZ-PP and cc-pwCVQZ-PP, with core potentials. The valence is correlated, with any shells just under it, and the rest is frozen. It isn't extrapolated to a complete basis.", "thermal_terms": "An ideal gas at 1 bar, of rigid rotors with PBE0-D3(BJ)'s unscaled harmonic vibrations. The entropy of modes under about 100 cm⁻¹ is damped by Grimme's formula. Only one conformer counts, so entropies and free energies of floppy molecules are rough. All the methods share these terms, and the spin–orbit shift.", "charges_and_bond_orders": "Intrinsic charges and spin populations come from the DFT code's own form of intrinsic atomic orbitals, and bond orders are Wiberg–Mayer indices in similar orbitals.", "spin_orbit_coupling": "Its shift is that of self-consistent two-component PBE0, in a triple-zeta basis with spin–orbit core potentials on heavy atoms. A light degenerate radical has its first-order lowering instead, and a free F, Cl or Br atom has its hydride's shift plus that lowering (an atom's from the DFT code's built-in PBE atom)."}, "check_against_measurements": "This kind of step is unchecked, as the check had no such case. On 16 measured enthalpies of reductive elimination (of H2, CH4, SiH4 or a halogen, mostly from groups 13 and 14), ωB97M-V is off by a mean of 11 kJ/mol (3.7%), and passes the marks that were set beforehand.", "check_of_the_search": "Of 139 random reactions that were searched again, with 2.5 times the effort and other random starts, 0 of 263 species and 2 of 32 saddles came out over 4 kJ/mol lower. The largest fall in a barrier was 41 kJ/mol (13%). The reaction enthalpies moved by a mean of 0.1 kJ/mol (0.04%). That leaves out 1 whose repeat hadn't ended.", "products_less_reactants": {"enthalpy_at_298_K_kJ_per_mol": {"ωB97M-V": 248.9, "PBE0-D3(BJ)": 259.5, "r²SCAN-D4": 259.9, "ωB97M(2)": 252.0, "CCSD(T)": 248.3}, "agreement": "The 5 values agree on its sign. They span 12 kJ/mol, or 5% of ωB97M-V's.", "its_parts_kJ_per_mol": {"ωB97M-V electronic energy": 273.2, "spin–orbit shift": 0.0, "PBE0-D3(BJ) zero-point energy": -26.4, "heating to 298 K": 2.1}, "PBE0-D3(BJ)_entropy_at_298_K_J_per_mol_K": 144, "ωB97M-V_Gibbs_energy_at_1_bar_kJ_per_mol": {"298 K": 206, "500 K": 174, "700 K": 142}, "D3(BJ)_dispersion's_part_of_PBE0's_value_kJ_per_mol": 3.8}, "barrier": {"path": "One step, in the reactant's spin, in which a hydrogen moves from the ligand's β carbon to the centre, through a four-membered ring. No other mechanism was searched, and one may be faster.", "no_result": "In 48 tries the learned potential OrbMol-v2 found no saddle point that joins these reactants and products. That doesn't show that there is none."}, "species": [{"species": "Ba(OMe)2", "name": "dimethoxobarium", "formula": "C2H6BaO2", "spin": "singlet", "starts_relaxed": {"by the learned potential": 32, "by DFT, until clearly higher": 1}, "in_PBE0-D3(BJ)": {"bonds_to_the_centre": [{"ligand": "OMe", "count": 2, "distances_Å": {"Ba–O": 2.252}, "bond_order": 0.32, "relaxed_force_constant_N_per_m": 177, "ligand's_intrinsic_charge_e": -0.98}], "angles_degrees": {"O–Ba–O": [122]}, "centre's_charge_e": {"intrinsic": 1.95, "Bader": 1.59}, "dipole_moment_D": 5.2, "highest_filled_level_eV": -6.11, "orbital_gap_eV": 5.01, "zero_point_energy_kJ_per_mol": 209.4, "entropy_at_298_K_J_per_mol_K": 407, "strongest_harmonic_infrared_bands_[cm⁻¹,km/mol]": [[344, 214], [1153, 573], [1175, 221], [2937, 436], [2978, 373]], "atoms_Å": "Ba 0.000 0.000 0.000; C -0.891 -0.260 3.499; O -0.697 -0.138 2.137; H -0.651 0.670 4.038; H -0.264 -1.050 3.942; H -1.935 -0.508 3.749; C 3.542 -0.369 -0.655; O 2.174 -0.212 -0.554; H 3.866 -1.387 -0.386; H 3.906 -0.182 -1.678; H 4.093 0.320 0.006"}}, {"species": "BaH(OMe)", "name": "hydrido(methoxo)barium", "formula": "CH4BaO", "spin": "singlet", "starts_relaxed": {"by the learned potential": 32, "by DFT, until clearly higher": 3}, "in_PBE0-D3(BJ)": {"bonds_to_the_centre": [{"ligand": "H", "count": 1, "distances_Å": {"Ba–H": 2.305}, "bond_order": 0.56, "relaxed_force_constant_N_per_m": 67, "ligand's_intrinsic_charge_e": -0.76}, {"ligand": "OMe", "count": 1, "distances_Å": {"Ba–O": 2.212}, "bond_order": 0.35, "relaxed_force_constant_N_per_m": 200, "ligand's_intrinsic_charge_e": -0.98}], "angles_degrees": {"H–Ba–O": [116]}, "centre's_charge_e": {"intrinsic": 1.74, "Bader": 1.51}, "dipole_moment_D": 6.39, "highest_filled_level_eV": -5.02, "orbital_gap_eV": 3.75, "zero_point_energy_kJ_per_mol": 113.0, "entropy_at_298_K_J_per_mol_K": 333, "strongest_harmonic_infrared_bands_[cm⁻¹,km/mol]": [[244, 240], [372, 200], [1088, 895], [1169, 290], [2955, 193]], "atoms_Å": "Ba 0.000 0.000 0.000; H 1.048 -0.814 1.885; C -1.384 -2.599 -2.053; O -0.887 -1.526 -1.333; H -0.593 -3.313 -2.325; H -2.140 -3.161 -1.486; H -1.861 -2.276 -2.991"}}, {"species": "HCHO", "name": "formaldehyde", "formula": "CH2O", "smiles": "C=O", "spin": "singlet"}], "run_times": ["search over shapes, conformers and spins, with the learned potential OrbMol-v2, 3 runs (4 to 11 atoms): 12 to 40 s each on 4 vCPUs (AMD EPYC, Intel Xeon).", "PBE0-D3(BJ) relaxations and vibrations, in the DFT code, 3 runs (4 to 11 atoms): 8 to 217 s each on 4 vCPUs (AMD EPYC).", "single points in four functionals, with PBE0's charges and bond orders, in the DFT code, 3 runs (4 to 11 atoms): 11 to 112 s each on 4 vCPUs (AMD EPYC).", "PBE0 single points without and with spin–orbit coupling, in the DFT code, 3 runs (4 to 11 atoms): 3 to 9 s each on 4 vCPUs (AMD EPYC).", "CCSD(T) in a triple-zeta basis, and MP2 in a quadruple-zeta one, in the DFT code (11 atoms): 56 s on 16 vCPUs (AMD EPYC).", "CCSD(T) in a triple-zeta basis, and MP2 in a quadruple-zeta one, in the DFT code (7 atoms): 31 s on 8 vCPUs (AMD EPYC).", "CCSD(T) in a triple-zeta basis, and MP2 in a quadruple-zeta one, in the DFT code (4 atoms): 4 s on 4 vCPUs (AMD EPYC).", "search for the saddle point, with the learned potential OrbMol-v2 (11 atoms): 327 s on 4 vCPUs (AMD EPYC)."]}